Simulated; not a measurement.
{"formula": "SrSc4Si5O17", "space_group": "P2_1/m", "property": "refractive index and optical absorption", "method": {"name": "r²SCAN by independent particles, moved to HSE06's gap, without excitons, local fields, phonons or spin–orbit coupling", "program": "dft", "known_error": "In our tests on 54 crystals with direct gaps over 1.2 eV, it missed the refractive index measured below the gap by 3% on average, while Abbe numbers were about a quarter too high, and absorption near the edge was often only half the measured."}, "notes": ["The onsets share the error of HSE06's gap. In our tests on 19 crystals other than halides to which it gave over 6 eV, HSE06 missed the measured gap, mostly an edge of absorption, by 0.65 eV on average, and was usually too narrow.", "Coordinates of k are in the reciprocal axes of the conventional cell.", "The remaining notes are on the crystal's structure and ground state.", "The gap in r²SCAN is typically 20 to 30% too narrow, by our tests."], "values": {"refractive_index_at_long_wavelengths": 1.74, "electronic_permittivity": 3.02, "refractive_index_at_589_nm": 1.76, "refractive_index_at_589_nm_by_polarisation": {"along b": 1.74, "at 25° from c": 1.76, "at 42° from a": 1.77}, "birefringence_at_long_wavelengths": 0.031, "birefringence_at_589_nm": 0.033, "abbe_number": 58, "onset_of_direct_absorption_at_1_per_μm_eV": 6.7, "onset_above_band_gap_eV": 0.22, "onset_of_direct_absorption_at_10_per_μm_eV": 7.11, "direct_absorption_at_589_nm_per_μm": 0, "efficiency_of_an_ideal_solar_cell_0.5_μm_thick_by_direct_absorption_percent": 0.0}, "structure": {"cell": {"a": 5.278, "b": 19.255, "c": 6.565, "beta": 106.56}, "sites": [["Sr", "2e", 0.2322, 0.25, 0.2745], ["Sc", "4f", 0.3042, 0.0381, 0.6124], ["Sc", "4f", 0.3581, 0.6601, 0.0384], ["Si", "2e", 0.0633, 0.25, 0.757], ["Si", "4f", 0.198, 0.0635, 0.0907], ["Si", "4f", 0.234, 0.6328, 0.5154], ["O", "2a", 0, 0, 0], ["O", "2e", 0.3638, 0.25, 0.9084], ["O", "2e", 0.8509, 0.25, 0.8932], ["O", "4f", 0.0239, 0.1833, 0.5979], ["O", "4f", 0.0287, 0.1323, 0.1028], ["O", "4f", 0.092, 0.5595, 0.5352], ["O", "4f", 0.3738, 0.0756, 0.9242], ["O", "4f", 0.3861, 0.0357, 0.3189], ["O", "4f", 0.3896, 0.6707, 0.7339], ["O", "4f", 0.4186, 0.6271, 0.3548]], "relaxed_in": "r²SCAN", "starting_structure": "a calculated one from the Materials Project"}, "ground_state": {"method": "r²SCAN", "program": "dft", "energy_above_hull_meV_per_atom": 0, "magnetic_order": "none"}, "notes_on_the_results": {"notes": ["Every transition is moved up by 1.45 eV, which makes the least direct gap 6.60 eV, as in HSE06. The band gap in HSE06 is 6.48 eV, and without phonons nothing is absorbed between the two.", "The transition across r²SCAN's least direct gap, at the zone-boundary point k = (0.5, 0, −0.5), is weak: its Kane energy 2|p|²/m is 0.03 eV, as a mean over polarisations. That is summed over the 2 transitions within about 0.03 eV of the lowest. The first transition at that point whose mean Kane energy is 1 eV or more lies 1.18 eV higher.", "The polarisations' onsets lie close together: their spread, from where one reaches 1 per μm to where all do, is 0.07 eV.", "Up to 14 eV, the mean ε₂, smoothed, has peaks of 2.4 at 7.8 eV and 4.3 at 10.2 eV."]}, "run_times": {"this_property": ["HSE06 single point with band energies (54 atoms, 10 k-points, bands at 6 k-points): 58 s on 16 vCPUs (Intel Xeon).", "r²SCAN single point with independent-particle optics, 2 runs (54 atoms, 24 k-points): 46 s (1 k-point for the optics, 144 empty bands) and 19 min (195 empty bands) on 16 vCPUs (AMD EPYC).", "Together these used 5.6 vCPU-hours."]}}